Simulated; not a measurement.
{"formula": "YRuSi", "space_group": "Pnma", "property": "phonon-limited electrical resistivity", "method": {"name": "Harmonic phonons and their coupling to the electrons by linear response in r²SCAN, without spin–orbit coupling, and then the Boltzmann equation, whose result our own script scales to the converged plasma energy", "program": "dft", "known_error": "In our tests it gave 0.35 to 1.6 times the measured resistivities of 37 compounds, and typically 0.85 times."}, "notes": ["The mesh of phonons stands for a supercell 11 Å wide. The electrons' smearing of 0.4 eV, with which the phonons were calculated, can hide a weak charge-density wave. For the sums over the Fermi surface, the phonons and their coupling were interpolated onto a much denser mesh.", "The resistivity that is given without an axis is the inverse of the conductivity's mean over directions, the mean free path is a mean too, and the plasma energy a root mean square.", "The mean free path isn't scaled to the converged plasma energy, and its convergence with the mesh for the Fermi surface wasn't checked. With an eighth of the points on the mesh for the Fermi surface, the resistivity comes out within 1%, and the wire's differs by under 1%. The full mesh's density of states is within 3% of the converged one. The phonons' own mesh wasn't refined. At q = (0, 0, 0.5), q = (0, 0.5, 0.5), q = (0.5, 0, 0.5) and q = (0.5, 0.5, 0.5) in the reciprocal axes of the cell that is given, where a distortion would double the primitive cell, the phonons are merely interpolated, so an instability there could be missed.", "In our tests on 20 superconductors, λ in r²SCAN was typically 1.5 times the value inferred from experiment.", "The remaining notes are on the crystal's structure and ground state.", "A real form can lie above another if it is made at high pressure or temperature. DFT can also misrank two forms, as r²SCAN puts rutile above anatase, and hcp Co above bcc."], "caution": "Some of these results are doubtful; see the notes after them.", "structure": {"cell": {"a": 6.997, "b": 4.322, "c": 7.084}, "sites": [["Y", "4c", 0.0138, 0.25, 0.1871], ["Ru", "4c", 0.3477, 0.25, 0.9329], ["Si", "4c", 0.1942, 0.25, 0.6054]], "relaxed_in": "r²SCAN", "starting_structure": "a calculated one from the Materials Project"}, "values": {"resistivity_300K_microohm_cm": 71, "resistivity_by_axis_300K_microohm_cm": {"a": 150, "b": 45, "c": 75}, "resistivity_rise_300K_percent_per_K": 0.37, "resistivity_77K_microohm_cm": 10, "resistivity_of_8nm_wire_along_best_of_three_axes_300K_microohm_cm": 55, "current_weighted_mean_free_path_300K_nm": 2.6, "drude_lifetime_300K_fs": 7.7, "electronic_thermal_conductivity_by_wiedemann_franz_300K_W_per_m_K": 10, "plasma_energy_eV": 3.0, "plasma_energy_by_axis_eV": {"a": 2.0, "b": 3.7, "c": 2.9}, "root_mean_square_fermi_speed_1e6_m_per_s": 0.27, "states_of_both_spins_at_fermi_level_per_eV_per_atom": 0.8, "electron_phonon_coupling_lambda": 0.56, "transport_electron_phonon_coupling": 0.56, "phonon_energy_below_which_half_of_the_transport_coupling_lies_meV": 18, "phonon_energy_below_which_half_of_the_resistivity_at_77K_lies_meV": 15}, "ground_state": {"method": "r²SCAN", "program": "dft", "energy_above_hull_meV_per_atom": 20, "magnetic_order": "none"}, "notes_on_the_results": {"notes": ["In μΩ cm, the resistivity is 1207 times the transport coupling, λ_tr, over the square of the plasma energy in eV, times 0.94 for how fully 300 K excites the phonons, and times 0.99 for the rest: the current favours the states that scatter least, and the bands change within kT of the Fermi level. The rise with temperature and the value at 77 K are by Ziman's formula, which at 77 K lay 10 to 80% above the full Boltzmann equation in our tests.", "The mean free path is so short that a real crystal's resistivity would begin to saturate, below the value given. The wire is a square one along b, the best of three directions at right angles, whose walls scatter every electron diffusely. Wires in other directions may differ: in our two tests on cubic metals, they gave up to 7% more in NiAl, and about twice as much in ReO₃.", "The remaining notes are on the crystal's structure and ground state.", "The crystal lies 20 meV per atom above another structure of this formula, one built by analogy with a form of GdRuSi, in space group P4/nmm."]}, "run_times": {"this_property": ["r²SCAN single point, 2 runs (12 atoms): 9 s (48 k-points) and 16 s (400 k-points) on 4 vCPUs (AMD EPYC).", "r²SCAN relaxation (12 atoms, 180 k-points, 3 steps): 8 s on 16 vCPUs (AMD EPYC).", "r²SCAN DFPT electron–phonon coupling with its ground state, Boltzmann resistivity and Eliashberg equations (12 atoms, 216 k-points, 8-point q-mesh, 4,096-point fine k- and q-mesh): 61 min on 60 vCPUs (Intel Xeon).", "Together these used 61 vCPU-hours."]}}